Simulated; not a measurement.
{"formula": "TlCuRhCl6", "space_group": "C2", "property": "magnetic ground state among collinear orders", "method": {"name": "r²SCAN+U+rVV10 (U = 3 eV on Cu)", "program": "dft", "known_error": "It can choose the wrong order, or give one to a crystal that really has none, and on three antiferromagnets of divalent Cu in our tests, r²SCAN with a U made the strongest coupling 1.3 to 1.9 times the measured one. Its competing phases and elements may have used any of our builds. Put on one zero, their energies agreed within 0.13 meV per atom in nine of ten, but about one magnetic run in fifty ended in another state."}, "notes": ["The moments are spins alone, and a site's is that within a sphere whose radius is about 0.4 of its atom's shortest bond.", "A label such as Cl1 counts that element's sites, in the structure's order.", "The values with spin–orbit coupling rest on a further run, with no atom moved and the spins started along c. All the others leave it out.", "In our tests on five chlorides and bromides, the gap in r²SCAN with a U was up to 1.5 eV too narrow.", "Where Cu is beyond divalent, the gap and the moments can be false: r²SCAN with a U gave both to LaCuO₃, whose films are paramagnetic metals (Wang et al., arXiv:2504.07369, 2025).", "With a U, an order of the d orbitals can distort a crystal far more than it really does."], "caution": "Some of these results are doubtful; see the notes after them.", "structure": {"cell": {"a": 6.336, "b": 10.399, "c": 6.996, "beta": 91.91}, "sites": [["Tl", "2a", 0, 0, 0], ["Cu", "2b", 0, 0.6772, 0.5], ["Rh", "2b", 0, 0.3433, 0.5], ["Cl", "4c", 0.13, 0.5126, 0.6955], ["Cl", "4c", 0.1578, 0.1941, 0.7079], ["Cl", "4c", 0.19, 0.8331, 0.6723]], "relaxed_in": "r²SCAN+U+rVV10 (U = 3 eV on Cu)", "starting_structure": "a calculated one from the Alexandria database"}, "values": {"magnetic_order": "antiferromagnetic", "kind_of_order_is_decided_in_this_method": false, "net_moment_μB_per_formula_unit": 0.0, "site_moments_μB": {"Cu": [0.58, -0.58], "Rh": [0.03, -0.03], "Cl1": [0.07, -0.07], "Cl3": [0.08, -0.08]}, "with_spin_orbit": {"sizes_of_spin_moments_μB": {"Cu": 0.58}}, "without_it_on_the_same_k_points": {"sizes_of_spin_moments_μB": {"Cu": 0.58}}, "list_of_orders": [{"order": "the ground state's order (spins opposed in all of the Cu–Cu pairs at 6.09 Å and all at 7.00 Å)", "energy_meV_per_magnetic_atom": -0.8}, {"order": "spins opposed in none of the Cu–Cu pairs at 6.09 Å and all at 7.00 Å", "energy_meV_per_magnetic_atom": -0.4}, {"order": "spins opposed in half of the Cu–Cu pairs at 6.09 Å and none at 7.00 Å", "energy_meV_per_magnetic_atom": -0.2}, {"order": "parallel spins", "energy_meV_per_magnetic_atom": 0}]}, "ground_state": {"method": "r²SCAN+U+rVV10", "program": "dft", "energy_above_hull_meV_per_atom": 55}, "notes_on_the_results": {"notes": ["By their coarse meshes of k-points, the list's energies can be several meV off.", "The crystal's relaxation began in space group P312 with 9 atoms in the primitive cell, and didn't keep that symmetry.", "The magnetic order is undecided, since the lowest states are too close to rank with confidence. One of them has a net moment of 1.0 μB per formula unit, and the values are for another. Spins are opposed in all of the Cu–Cu pairs at 6.09 Å and in none at 6.34 Å. With its spins parallel, the net moment is 1.00 μB per formula unit, which counts the spin outside the spheres too.", "This is the lowest state found from seven collinear starts. The list's distances and energies, per Cu, are from rougher runs with fewer k-points, on the structure relaxed from parallel spins. With the full k-points, and relaxed only where that promised a gain, this state lies 0.7 meV per Cu below parallel spins. Relaxing this order promised next to no gain, so its structure is the one to which the parallel start relaxed. The gap depends on the order: in r²SCAN+U+rVV10 and on the same k-points, another state, with a net moment of 1.0 μB per formula unit, has a gap that is 0.08 eV narrower. The list leaves out further states, from +0.2 up.", "The electrons with a U may settle in several states, and this is the lowest that a search found in this cell. The orbitals with a U have less symmetry than the starting structure, and the atoms were free to follow. A run that starts from free atoms' orbitals, with high parallel spins, ends instead in a metal. That lies 18 meV per atom above the lowest state that a search of the orbitals finds, with both on a starting guess that a learned potential had relaxed and DFT hadn't."]}}